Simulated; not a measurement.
{"formula": "Sc2FeRh5B2", "space_group": "P4/mbm", "property": "Bader charges", "method": {"name": "r²SCAN, with Bader's analysis of the density", "program": "our DFT code", "known_error": "In our tests on over 100 crystals, our DFT code's and VASP's mean charges of an element differed by 0.01 e in the median, and by about 0.3 e at most, in perchlorates, where our DFT code's match a calculation with all the electrons."}, "notes": ["Sites are numbered by element in the order of the structure's list, and are given only where an element's atoms differ by 0.05 e or more.", "A Bader charge is not an oxidation state: in a salt it's usually smaller, and in an alloy it also counts how the atoms share the space.", "Our own script averages the atoms' charges, and gives any maximum of the density on a bond between two like atoms of a non-metal or metalloid to those atoms.", "Electrons between the atoms, as in an electride, count as an atom's unless the density has a maximum there.", "The remaining notes are on the crystal's structure and ground state.", "r²SCAN can give a metal moments that are too large, or that the real one lacks, and can choose the wrong order."], "structure": {"cell": {"a": 9.262, "c": 3.053}, "sites": [["Sc", "4g", 0.1749, 0.6749, 0], ["Fe", "2a", 0, 0, 0], ["Rh", "2c", 0, 0.5, 0.5], ["Rh", "8j", 0.0706, 0.2156, 0.5], ["B", "4g", 0.3756, 0.8756, 0]], "relaxed_in": "r²SCAN", "starting_structure": "a measured one from the Crystallography Open Database"}, "values": {"mean_charges_e": {"Sc": 1.65, "Fe": 0.59, "Rh": -0.72, "B": -0.14}, "charges_of_unlike_sites_e": {"Rh1": -0.61, "Rh2": -0.75}, "mean_basin_volumes_Å3": {"Sc": 9.7, "Fe": 11.1, "Rh": 17.1, "B": 7.5}}, "ground_state": {"method": "r²SCAN", "program": "our DFT code", "energy_above_hull_meV_per_atom": 0, "magnetic_order": "ferromagnetic"}, "run_times": {"this_property": ["Our DFT code, r²SCAN single point with Bader charges (20 atoms, 320 k-points, spin-polarised): 52 s on 16 vCPUs (AMD EPYC)."]}}